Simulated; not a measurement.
{"formula": "Ca3Mg4Sn4", "space_group": "Immm", "property": "electric field gradients and quadrupole couplings", "method": {"name": "r²SCAN", "program": "dft", "known_error": "In our tests on 74 crystals, 83 quadrupole couplings of various elements lay typically 10% from the measured ones, and within 25% four times in five, though small ones can be far off."}, "notes": ["The gradients are for atoms at rest. Vzz is the tensor's principal value of largest size. A coupling is the size of eQVzz/h, for the isotope's tabulated quadrupole moment Q (Stone, IAEA, INDC(NDS)-0833, 2021). A site's number counts its element's sites in the structure's order.", "Spin–orbit coupling is left out, which can move the gradients at and beside Sn. In our tests it moved some heavy elements' by next to nothing, and Bi's in Bi₂Se₃ by over half."], "caution": "Some of these results are doubtful; see the notes after them.", "values": {"sites": {"Ca1": {"Vzz_1e21_V_per_m2": -1.06, "asymmetry": 0.66, "isotope": "43Ca", "quadrupole_coupling_size_MHz": 1.05, "highest_NQR_line_MHz": 0.214}, "Ca2": {"Vzz_1e21_V_per_m2": 1.33, "asymmetry": 0.69, "isotope": "43Ca", "quadrupole_coupling_size_MHz": 1.31, "highest_NQR_line_MHz": 0.266}, "Mg": {"Vzz_1e21_V_per_m2": -0.49, "asymmetry": 0.37, "Vzz_axis": "at 24° to its shortest bond (to Sn)", "isotope": "25Mg", "quadrupole_coupling_size_MHz": 2.34, "highest_NQR_line_MHz": 0.685}, "Sn1": {"Vzz_1e21_V_per_m2": 21.6, "asymmetry": 0.23}, "Sn2": {"Vzz_1e21_V_per_m2": -3.94, "asymmetry": 0.55}}}, "structure": {"cell": {"a": 4.723, "b": 7.796, "c": 15.806}, "sites": [["Ca", "2a", 0, 0, 0], ["Ca", "4j", 0.5, 0, 0.3842], ["Mg", "8l", 0, 0.3016, 0.3277], ["Sn", "4h", 0, 0.1901, 0.5], ["Sn", "4i", 0, 0, 0.219]], "relaxed_in": "r²SCAN", "starting_structure": "a calculated one from the Alexandria database"}, "ground_state": {"method": "r²SCAN", "program": "dft", "energy_above_hull_meV_per_atom": 14, "magnetic_order": "none"}, "notes_on_the_results": {"notes": ["At Ca1, Ca2, Sn1 and Sn2, a coarser mesh of k-points may change the gradient by up to a quarter, or by 0.04 × 10²¹ V/m² where it is small."]}, "run_times": {"this_property": ["r²SCAN single point with electric field gradients, 2 runs (11 atoms): 11 s (384 k-points) and 17 s (648 k-points) on 16 vCPUs (AMD EPYC)."]}}